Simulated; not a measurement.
{"formula": "Rb2BeGeBr6", "space_group": "R3", "property": "band gap", "method": {"name": "HSE06, without phonons or spin–orbit coupling, but for the values that name the coupling", "program": "dft", "known_error": "In our tests on 31 oxides and halides of Zn, Cd, Ga, In, Ge, Sn or Sb, HSE06's gap was nearly always narrower than the measured one, by 0.55 eV on average."}, "notes": ["Coordinates of k are in the reciprocal axes of the conventional cell."], "caution": "The crystal's structure or ground state is in some doubt; see the notes after the results.", "values": {"band_gap_eV": 3.72, "gap_type": "indirect", "valence_top_at": "zone-boundary point k = (0, 0.5, 1)", "conduction_bottom_at": "zone-boundary point k = (0, 0, 1.5)", "least_direct_gap_eV": 3.94, "least_direct_gap_at": "zone-boundary point k = (0, 0, 1.5)", "band_gap_with_spin_orbit_eV": 3.69}, "structure": {"cell": {"a": 7.494, "c": 20.635}, "sites": [["Rb", "3a", 0, 0, 0], ["Rb", "3a", 0, 0, 0.4985], ["Be", "3a", 0, 0, 0.2042], ["Ge", "3a", 0, 0, 0.7478], ["Br", "9b", 0.1383, 0.8042, 0.3538], ["Br", "9b", 0.1486, 0.3496, 0.8619]], "relaxed_in": "r²SCAN+rVV10", "starting_structure": "a calculated one from the Alexandria database"}, "ground_state": {"method": "r²SCAN+rVV10", "program": "dft", "energy_above_hull_meV_per_atom": 49, "band_gap_eV": 3.24, "magnetic_order": "none"}, "notes_on_the_results": {"notes": ["The gap with spin–orbit coupling is HSE06's, less the 0.03 eV that the coupling takes from the gap in r²SCAN on this structure.", "The remaining notes are on the crystal's structure and ground state.", "The crystal's relaxation moved far from the starting structure."]}, "run_times": {"this_property": ["HSE06 single point with band energies (10 atoms, 16 k-points, bands at 4 k-points): 21 s on 16 vCPUs (Intel Xeon).", "r²SCAN single point, 2 runs (10 atoms): 7 s (3×3×3 k-mesh) and 16 s (5×5×5 k-mesh) on 4 vCPUs (Intel Xeon).", "r²SCAN single point with band energies, 2 runs (10 atoms, 3×3×3 k-mesh): 24 s (bands at 26 k-points) and 25 s (bands at 52 k-points) on 4 vCPUs (Intel Xeon).", "r²SCAN+SOC single point with band energies (10 atoms, 3×3×3 k-mesh, with a search for the band edges over many further k-points): 75 s on 16 vCPUs (Intel Xeon).", "Together these used 30 vCPU-minutes.", "Of these, the runs added for a study of the band edges with spin–orbit coupling (methods run: r²SCAN, r²SCAN+SOC) used 25 vCPU-minutes.", "A calculation may also rest on runs that weren't added for it."]}}